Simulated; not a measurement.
{"formula": "Mg2FeTa2O8", "space_group": "C2/c", "property": "Bader charges", "method": {"name": "r²SCAN+U (U = 2.5 eV on Fe), with Bader's analysis of the density", "program": "our DFT code", "known_error": "In our tests on over 100 crystals, our DFT code's and VASP's mean charges of an element differed by 0.01 e in the median, and by about 0.3 e at most, in perchlorates, where our DFT code's match a calculation with all the electrons."}, "notes": ["Sites are numbered by element in the order of the structure's list, and are given only where an element's atoms differ by 0.05 e or more.", "A Bader charge is not an oxidation state: in a salt it's usually smaller, and in an alloy it also counts how the atoms share the space.", "Our own script averages the atoms' charges, and gives any maximum of the density on a bond between two like atoms of a non-metal or metalloid to those atoms.", "The values leave out spin–orbit coupling.", "The remaining notes are on the crystal's structure and ground state.", "In our tests on oxides, the gap in r²SCAN with a U missed measured ones by 0.5 eV on average, and was about as often too wide as too narrow.", "r²SCAN+U can choose the wrong magnetic order, or give one to a crystal that really has none."], "caution": "The crystal's structure or ground state is in some doubt; see the notes after the results.", "structure": {"cell": {"a": 19.076, "b": 5.981, "c": 5.134, "beta": 89.41}, "sites": [["Mg", "8f", 0.2284, 0.1411, 0.2539], ["Fe", "4e", 0, 0.1509, 0.25], ["Ta", "8f", 0.1169, 0.3348, 0.7603], ["O", "8f", 0.0599, 0.1277, 0.9188], ["O", "8f", 0.0726, 0.3923, 0.427], ["O", "8f", 0.1874, 0.3967, 0.0471], ["O", "8f", 0.1914, 0.146, 0.6198]], "relaxed_in": "r²SCAN+U (U = 2.5 eV on Fe)", "starting_structure": "a calculated one from the Materials Project"}, "values": {"mean_charges_e": {"Mg": 1.76, "Fe": 1.55, "Ta": 2.97, "O": -1.38}, "charges_of_unlike_sites_e": {"O1": -1.24, "O2": -1.28, "O3": -1.49, "O4": -1.5}, "mean_basin_volumes_Å3": {"Mg": 4.7, "Fe": 9.6, "Ta": 9.4, "O": 13.6}}, "ground_state": {"method": "r²SCAN+U", "program": "our DFT code", "energy_above_hull_meV_per_atom": 12, "magnetic_order": "ferromagnetic", "kind_of_order_is_decided_in_this_method": false}, "notes_on_the_results": {"notes": ["The remaining notes are on the crystal's structure and ground state.", "The lowest calculated mixture of competing phases rests on the fitted energy of Fe, with which that metal's compounds are usually off by 0.1 eV for each of its atoms, and seldom by over 0.3. Alloys and other metal-rich compounds of Fe are left out in r²SCAN+U, and one of them might lower the mixture.", "The magnetic order is undecided, since the lowest states are too close to rank with confidence.", "The gap depends on the order: in r²SCAN+U and on the same k-points, another state, with opposed spins and no net moment, has a gap that is 0.09 eV wider."]}, "run_times": {"this_property": ["Our DFT code, r²SCAN+U single point with Bader charges (26 atoms, 160 k-points, spin-polarised): 48 s on 16 vCPUs (AMD EPYC)."]}}